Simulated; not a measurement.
{"formula": "ScFe2", "space_group": "P6_3/mmc", "property": "relaxed structure and ground state", "method": {"name": "LAK", "program": "VASP 6.6.1", "in_general": "The crystal is relaxed with density functional theory in VASP, a plane-wave PAW code, using LAK, a meta-GGA functional, with spin. DFT starts from a learned potential's guess (PET-MAD or PET-OMat) where that lies near the starting structure, and from the starting structure too where the guess goes far. A few collinear magnetic orders are tried wherever a moment survives, and the relaxation keeps the starting symmetry unless such an order lowers it. All this is at 0 K, for perfectly ordered crystals, without zero-point energy, spin–orbit coupling, a Hubbard U or long-range dispersion forces. VASP gives the energies, forces and stresses, and our own optimiser moves the atoms and the cell, with the stress corrected for the finite cutoff."}, "values": {"volume_Å3_per_atom": 15.89, "density_g_per_cm3": 5.46, "formation_energy_eV_per_atom": -0.065, "band_gap_eV": 0.0, "magnetic_order": "ferrimagnetic", "net_spin_moment_μB_per_formula_unit": 3.68, "largest_atomic_spin_moment_μB": 2.87}, "structure": {"cell": {"a": 5.118, "c": 8.404}, "sites": [["Sc", "4f", "1/3", "2/3", 0.0631], ["Fe", "2a", 0, 0, 0], ["Fe", "6h", 0.8337, 0.6674, 0.25]], "relaxed_in": "LAK", "starting_structure": "a calculated one from the Materials Project", "before_relaxation": {"space_group": "P6_3/mmc", "cell": {"a": 4.988, "c": 8.138}, "sites": [["Sc", "4f", "1/3", "2/3", 0.0633], ["Fe", "2a", 0, 0, 0], ["Fe", "6h", 0.8331, 0.6662, 0.25]]}}, "notes_on_the_results": {"notes": ["Relaxed ScFe₂: space group P6_3/mmc, 12 atoms in the primitive cell, 15.89 Å³ per atom, 5.46 g/cm³", "Neighbours: Sc has 12 Fe (9 at 3.00 and 3 at 3.02 Å) and 4 Sc at 3.14 Å. Fe1 has 6 Fe at 2.57 Å and 6 Sc at 3.00 Å [icosahedron]. Fe2 has 6 Fe (2 at 2.55 and 4 at 2.57 Å) and 6 Sc (4 at 3.00 and 2 at 3.02 Å) [icosahedron].", "Formation energy: −0.065 eV per atom, from hcp Sc (space group P6_3/mmc, ferromagnetic in LAK, unlike the real metal) and ferromagnetic bcc Fe (space group Im-3m).", "Magnetism: ferrimagnetic, with a net moment of 3.68 μB per formula unit (μ₀M = 0.901 T). The moments within atomic spheres, whose radii are about 0.4 of each atom's shortest bond and so grow with it, are Sc −0.83, Fe1 2.87, Fe2 2.84 μB.", "This is the lowest state found from 12 collinear starts. On the structure relaxed from parallel spins, rougher runs with fewer k-points give the states these energies in meV per Fe, by the share of pairs that are opposed: parallel on Fe1 and Fe2 with Sc opposed, 0; none of Fe2–Fe2 at 2.55 Å, 2/3 at 2.57 Å, none of Fe1–Fe2 at 2.57 Å and 2/3 of Fe2–Fe2 at 4.44 Å, +131; none of Fe2–Fe2 at 2.55 Å, none at 2.57 Å, half of Fe1–Fe2 at 2.57 Å and none of Fe2–Fe2 at 4.44 Å, +209. With each relaxed and with the full k-points, the best other state whose large spins aren't parallel lies 113 meV per Fe higher. The list leaves out further states, from +244 up.", "Band gap (LAK): none, so it is a metal. The density of states at the Fermi level, averaged over about 0.1 eV, is 0.84 per eV per atom. Its spin polarisation is 60%, in favour of the minority spin."]}, "run_times": {"this_calculation": ["VASP, LAK single point, 6 runs (12 atoms, light settings): from 7.6 min (48 k-points, spin-polarised) to 24 min (144 k-points, spin-polarised) on 4 vCPUs (Intel Xeon), summing to 1.7 h.", "VASP, LAK single point, 9 runs (spin-polarised): from 12 min (12 atoms, 320 k-points) to 2.1 h (24 atoms, 72 k-points, light settings) on 16 vCPUs, summing to 8.1 h.", "The learned potential PET-OMat, finite-difference Hessian to precondition DFT's relaxation, 5 runs: from 9 s to 18 s (both of those: 24 atoms) on 4 vCPUs (AMD EPYC), summing to 65 s.", "VASP, LAK relaxation, 2 runs (12 atoms, spin-polarised): 28 min (320 k-points, 3 steps) and 46 min (144 k-points, 6 steps) on 16 vCPUs (AMD EPYC).", "VASP, LAK relaxation, 3 runs (24 atoms, spin-polarised): from 80 min (128 k-points, 3 steps) to 4.5 h (54 k-points, 9 steps) on 32 vCPUs, summing to 8.0 h.", "VASP, LAK single point with band energies (12 atoms, 320 k-points, bands at 88 k-points, spin-polarised): 22 min on 16 vCPUs (AMD EPYC).", "Together these used 418 vCPU-hours."]}}